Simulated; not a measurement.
{"formula": "Fr2Mg3S4", "space_group": "Ibam", "property": "electric field gradients and quadrupole couplings", "method": {"name": "r²SCAN+rVV10", "program": "dft", "known_error": "In our tests on 74 crystals, 83 quadrupole couplings of various elements lay typically 10% from the measured ones, and within 25% four times in five, though small ones can be far off."}, "notes": ["The gradients are for atoms at rest. Vzz is the tensor's principal value of largest size. A coupling is the size of eQVzz/h, for the isotope's tabulated quadrupole moment Q (Stone, IAEA, INDC(NDS)-0833, 2021). A site's number counts its element's sites in the structure's order.", "We haven't compared a gradient at Fr with measurement, so the known error doesn't cover it.", "The values leave out spin–orbit coupling.", "The remaining notes are on the crystal's structure and ground state.", "Nearly all the compounds of Fr from which the hull is built are copies of like elements' compounds, so a missing competing phase is likelier than usual.", "The gap in r²SCAN+rVV10 is typically 20 to 30% too narrow, by our tests."], "caution": "Some of these results are doubtful; see the notes after them.", "values": {"sites": {"Fr": {"Vzz_1e21_V_per_m2": 7.83, "asymmetry": 0.45}, "Mg1": {"Vzz_1e21_V_per_m2": -0.77, "asymmetry": 0.29, "Vzz_axis": "along b", "isotope": "25Mg", "quadrupole_coupling_size_MHz": 3.72, "highest_NQR_line_MHz": 1.1}, "Mg2": {"Vzz_1e21_V_per_m2": -1.17, "asymmetry": 0.37, "Vzz_axis": "at 28° to its shortest bond (to S)", "isotope": "25Mg", "quadrupole_coupling_size_MHz": 5.63, "highest_NQR_line_MHz": 1.65}, "S": {"Vzz_1e21_V_per_m2": 1.24, "asymmetry": 0.93, "isotope": "33S", "quadrupole_coupling_size_MHz": 2.08, "highest_NQR_line_MHz": 1.18}}}, "structure": {"cell": {"a": 6.09, "b": 11.631, "c": 14.414}, "sites": [["Fr", "8j", 0.2349, 0.3806, 0], ["Mg", "4a", 0, 0, 0.25], ["Mg", "8g", 0, 0.2739, 0.25], ["S", "16k", 0.2174, 0.1348, 0.1561]], "relaxed_in": "r²SCAN+rVV10", "starting_structure": "a guess, made by putting other elements into another crystal's structure, with its cell estimated from like compounds, by learned potentials and a fit to DFT's volumes"}, "ground_state": {"method": "r²SCAN+rVV10", "program": "dft", "energy_above_hull_meV_per_atom": 0, "magnetic_order": "none"}, "notes_on_the_results": {"notes": ["Where the asymmetry is near 1, Vzz's sign and axis say little."]}, "run_times": {"this_property": ["r²SCAN+rVV10 single point with electric field gradients (18 atoms, 80 k-points): 13 s on 16 vCPUs (Intel Xeon)."]}}